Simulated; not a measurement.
{"formula": "Sc5Ni2Te", "space_group": "I4/mcm", "property": "orbital make-up of the electronic states", "method": {"name": "r²SCAN, with Löwdin's projections of the states", "program": "our DFT code", "known_error": "In our tests on 61 crystals, our DFT code and VASP agreed within 0.05 eV on a centre and 1 point on a share nine times in ten, but another choice of orbitals often changes a share by 10 to 60% of itself, and typically moves a centre by 0.1 eV, or by 0.3 for an early metal's d and 0.7 for a metal's p."}, "notes": ["Our DFT code projects the states on free atoms' orbitals, made orthogonal by Löwdin's method, and our own script averages over energy, so counts and shares are approximate.", "A shell's centre is the mean energy of the middle 80% of its filled states, over all its element's atoms, and its marks are the means around their 10% and 90% points. Its count includes its share of the bonds, so a formally empty shell has one too.", "Energies are from the Fermi level, and states are counted down to −12 eV, or −17 for Sc 3d, Te 5s and Te 5p. A shell may have gaps between its marks, so its centre is a mean and needn't be a level. Weight in a distant band can pull a mark far out, and the centre too.", "Densities of states are of both spins, and are converged to about 5%, except beside narrow peaks and in dips. Those at the Fermi level are averaged over about 0.1 eV, so beside a steep edge they take in its tail.", "The rest of the states lies in shells that aren't named, such as most elements' outer s, or in no orbital, as between the atoms. Most metals' empty p shells aren't projected on, so their neighbours' counts and shares take in part of that weight.", "The d shell of Sc is wide enough to take in part of the neighbours' states, so its weight in the filled states and at the Fermi level can be too high.", "These states are calculated without spin–orbit coupling, which would split Te 5p."], "values": {"filled_shells": {"Sc 3d": {"electrons_per_atom": 1.9, "centre_eV": -1.67, "lower_mark_eV": -4.3, "upper_mark_eV": -0.3}, "Ni 3d": {"electrons_per_atom": 8.8, "centre_eV": -2.28, "lower_mark_eV": -2.8, "upper_mark_eV": -1.5}, "Te 5s": {"electrons_per_atom": 1.7, "centre_eV": -12.89, "lower_mark_eV": -13.0, "upper_mark_eV": -10.9}, "Te 5p": {"electrons_per_atom": 4.6, "centre_eV": -4.76, "lower_mark_eV": -5.7, "upper_mark_eV": -2.8}}, "states_at_the_fermi_level_per_eV_per_atom": 0.58, "mean_states_per_eV_per_atom_in_ranges_from_the_fermi_level": {"−1.5 to 0 eV": 0.72, "−0.3 to 0 eV": 0.57, "0 to 0.3 eV": 1.09, "0 to 1.5 eV": 1.18}, "shares_at_the_fermi_level_percent": {"Sc 3d": 72, "Ni 3d": 9, "Te 5p": 1, "the rest": 18}, "states_at_the_fermi_level_per_eV_per_atom_of_its_element": {"Sc 3d": 0.67, "Ni 3d": 0.21, "Te 5s": 0.007, "Te 5p": 0.029}}, "structure": {"cell": {"a": 6.891, "c": 13.412}, "sites": [["Sc", "4c", 0, 0, 0], ["Sc", "16l", 0.1549, 0.6549, 0.1359], ["Ni", "8h", 0.3646, 0.8646, 0], ["Te", "4a", 0, 0, 0.25]], "relaxed_in": "r²SCAN", "starting_structure": "a calculated one from the Alexandria database"}, "ground_state": {"method": "r²SCAN", "program": "our DFT code", "energy_above_hull_meV_per_atom": 11, "magnetic_order": "none"}, "notes_on_the_results": {"notes": ["Within 1.5 eV of the Fermi level the density of states, per eV and atom and averaged over about 0.1 eV, is highest (1.55) at +1.00 eV. It stays above half of that from +0.08 to +1.43 eV. Within 1.5 eV of the Fermi level it is lowest (0.50) at −1.45 eV."]}, "run_times": {"this_property": ["Our DFT code, r²SCAN single point with density of states (16 atoms, 6×6×6 k-mesh, 11×11×11 k-mesh for the density of states): 37 s on 16 vCPUs (AMD EPYC)."]}}